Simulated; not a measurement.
{"formula": "BaLa5Te8", "space_group": "I-4", "property": "surface energy and work function", "of": {"face": "(1 0 0)", "termination": "half a plane of La, with Te at 0.69 Å beneath it as cut"}, "method": {"name": "r²SCAN+rVV10 on a slab", "program": "dft"}, "notes": ["The cut leaves half of one plane on each side, and a face that ends in a whole plane can have very different values.", "The cut breaks 14.7 La–Te (3.24 to 3.50 Å) and 2.1 Ba–Te (3.38 Å) bonds per nm², for the two new faces together.", "The slab is bare and stoichiometric. A learned potential (PET-OMat) chose its cut and starting positions, from which r²SCAN+rVV10 relaxed it.", "The values leave out spin–orbit coupling."], "caution": "Some of these results are doubtful; see the notes after them.", "structure": {"cell": {"a": 9.775, "c": 9.727}, "sites": [["Ba", "2a", 0, 0, 0], ["La", "2c", 0, 0.5, 0.25], ["La", "8g", 0.1271, 0.2514, 0.6278], ["Te", "8g", 0.0752, 0.1781, 0.3072], ["Te", "8g", 0.0784, 0.3333, 0.9497]], "relaxed_in": "r²SCAN+rVV10", "starting_structure": "a calculated one from the Alexandria database", "slab": {"atoms": 42, "thickness_A": 14.7, "surface_cell": {"a": 9.73, "b": 9.78, "gamma": 90.0}}}, "values": {"surface_energy_J_per_m2": null, "work_function_eV": null}, "ground_state": {"method": "r²SCAN+rVV10", "program": "dft", "energy_above_hull_meV_per_atom": 5, "magnetic_order": "none"}, "notes_on_the_results": {"notes": ["More than 3.5 Å below the face, neighbouring atoms move 0.9 Å against each other as the slab relaxes, so it may no longer be a piece of this crystal. So its figures are unreliable, and none is given as a value.", "The remaining notes are on the crystal's structure and ground state.", "The ground state's Fermi level lies about 0.3 eV above a gap of about 1.5 eV, with 1 electron between them for every 14 atoms."], "on_the_method": {"known_error": "None applies, since it gives no value."}}, "run_times": {"this_property": ["The learned potential PET-OMat, first guess at the structure, which DFT may not use (14 atoms): 9 s on 4 vCPUs (AMD EPYC).", "The learned potential PET-OMat, screening and relaxations of candidate slabs, 3 runs (at most 112 atoms): from 49 s (1 face) to 3.9 min (12 faces) on 16 vCPUs (Intel Xeon), summing to 5.8 min.", "r²SCAN+rVV10 relaxation in a fixed cell (42 atoms, 16 k-points, cell with vacuum, 5 steps): 10 min on 16 vCPUs (Intel Xeon).", "r²SCAN+rVV10 single point (42 atoms, 36 k-points, cell with vacuum): 2.4 min on 16 vCPUs (AMD EPYC).", "r²SCAN+rVV10 single point (14 atoms, 504 k-points): 7 s on one H100 GPU.", "r²SCAN+rVV10 relaxation in a fixed cell, 6 runs (cell with vacuum): from 83 s (42 atoms, 16 k-points, 4 steps) to 5.5 min (42 atoms, 16 k-points, 11 steps) on 16 vCPUs, summing to 19 min.", "r²SCAN+rVV10 single point, 9 runs: from 72 s (14 atoms, 490 k-points) to 14 min (56 atoms, 28 k-points, cell with vacuum) on 16 vCPUs, summing to 38 min.", "Together these used 20 vCPU-hours and 7 s of an H100.", "These runs were for 7 cuts of its faces together."]}}